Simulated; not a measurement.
{"formula": "Mo2Ga2C", "space_group": "P6_3/mmc", "property": "surface energy and work function", "of": {"face": "(0 0 0 1)", "termination": "Ga, with Mo at 2.09 Å beneath it as cut"}, "method": {"name": "r²SCAN on a slab", "program": "dft", "known_error": "In our r²SCAN tests, work functions were 0.2 eV too low on average and up to 0.7 (37 faces of 16 crystals), and five elements' mean surface energies within 21% of measurement; compounds' are untested."}, "notes": ["The surface stress is rough: in our test on one face of a metal, it went from 0.8 to 1.9 N/m with the mesh and the thickness.", "The cut breaks 12.4 Ga–Ga (2.45 Å) bonds per nm², for the two new faces together.", "The slab is bare and stoichiometric. A learned potential (PET-OMat) chose its cut and starting positions, from which r²SCAN relaxed it. A reconstruction may have been missed, and no other thickness was tried."], "caution": "Some of these results are doubtful; see the notes after them.", "structure": {"cell": {"a": 3.048, "c": 17.961}, "sites": [["Mo", "4f", "1/3", "2/3", 0.0652], ["Ga", "4f", "1/3", "2/3", 0.6817], ["C", "2a", 0, 0, 0]], "relaxed_in": "r²SCAN", "starting_structure": "a calculated one from the Materials Cloud three-dimensional crystals database, as copied in the data set Massive Atomic Diversity", "slab": {"atoms": 10, "thickness_A": 18.0, "surface_cell": {"a": 3.05, "b": 3.05, "gamma": 120.0}}}, "values": {"surface_energy_J_per_m2": 1.85, "work_function_eV": 4.58, "tensile_surface_stress_averaged_over_directions_N_per_m": 1.5, "outer_atoms_move_out_from_slab_middle_A": {"Ga": 0.03}}, "ground_state": {"method": "r²SCAN", "program": "dft", "energy_above_hull_meV_per_atom": 22, "magnetic_order": "none"}, "notes_on_the_results": {"notes": ["The final run, on a finer mesh than the relaxation's, leaves forces of up to 0.10 eV/Å, so the moves are rough."]}, "run_times": {"this_property": ["The learned potential PET-OMat, first guess at the structure, which DFT may not use (10 atoms): 12 s on 4 vCPUs (AMD EPYC).", "The learned potential PET-OMat, screening and relaxations of candidate slabs, 3 runs (at most 112 atoms): from 43 s (1 face) to 4.1 min (15 faces) on 16 vCPUs, summing to 6.2 min.", "r²SCAN relaxation in a fixed cell (10 atoms, 144 k-points, cell with vacuum, 4 steps): 24 s on 4 vCPUs (AMD EPYC).", "r²SCAN relaxation in a fixed cell, 2 runs (cell with vacuum): 2.4 min (40 atoms, 36 k-points, 5 steps) and 5.0 min (50 atoms, 24 k-points, 6 steps) on 16 vCPUs (AMD EPYC).", "r²SCAN single point, 4 runs (10 atoms): from 10 s (1,296 k-points) to 78 s (1,404 k-points) on 4 vCPUs (AMD EPYC), summing to 2.9 min.", "r²SCAN single point, 2 runs (cell with vacuum): 67 s (40 atoms, 72 k-points) and 69 s (50 atoms, 54 k-points) on 16 vCPUs (AMD EPYC).", "Together these used 4.5 vCPU-hours.", "These runs were for 3 cuts of its faces together."]}}